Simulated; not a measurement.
{"formula": "Ba2SrF6", "space_group": "Immm", "property": "Seebeck coefficient against doping and temperature", "of": {"carriers": "electrons"}, "method": {"name": "Boltzmann equation at a constant relaxation time, on r²SCAN's bands with spin–orbit coupling", "program": "The DFT code and BoltzTraP2 26.3.1", "known_error": "In our only tests with gaps over 1 eV in r²SCAN, on three oxides and TiCoSb, whose gaps reach 2.2 eV, it fell short of all 14 measured coefficients, typically by a third."}, "notes": ["BoltzTraP2 interpolated the bands from 102 k-points that symmetry leaves distinct, and misses further points near the edges by about 3 meV.", "Each mass is that of one parabolic band with as many electrons and the same conductivity or Seebeck coefficient.", "The values without an axis are for grains of all orientations side by side.", "While one sign of carrier conducts, the coefficient depends on how the relaxation time changes with energy, and not on its length. The second set of values has scattering in proportion to the density of states, which in doped crystals missed measurements by more, nearly always falling short, and sometimes had the wrong sign.", "Doping only moves the Fermi level in the static crystal's bands, which is crude at 10²¹ per cm³. Phonon drag and polarons are left out, and whether the crystal can be so doped or so heated isn't calculated.", "The remaining notes are on the crystal's structure and ground state.", "The gap of a halide in r²SCAN is typically 25 to 35% too narrow, by our tests."], "caution": "Some of these results are doubtful; see the notes after them.", "values": {"net_doping_per_cm3": [1e+18, 1e+19, 1e+20, 1e+21], "seebeck_coefficient_microvolt_per_K": {"300 K": [-409, -218, -71, -33], "600 K": [-499, -304, -129, -60], "900 K": [-558, -362, -180, -88]}, "seebeck_coefficient_with_scattering_by_density_of_states_microvolt_per_K": {"300 K": [-360, -175, -46, 91], "600 K": [-450, -256, -89, 61], "900 K": [-502, -305, -123, 34]}, "seebeck_coefficient_by_axis_microvolt_per_K": {"a": {"300 K": [-409, -218, -71, -46], "600 K": [-500, -305, -131, -77], "900 K": [-564, -367, -187, -103]}, "b": {"300 K": [-409, -218, -70, -43], "600 K": [-499, -304, -129, -74], "900 K": [-561, -365, -185, -104]}, "c": {"300 K": [-409, -218, -71, 4], "600 K": [-499, -303, -127, -12], "900 K": [-550, -354, -167, -40]}}, "conductivity_over_relaxation_time_1e18_per_ohm_m_s": {"300 K": [0.053, 0.53, 5.1, 31], "600 K": [0.052, 0.52, 5.0, 29], "900 K": [0.049, 0.48, 4.6, 27]}, "conductivity_over_relaxation_time_by_axis_1e18_per_ohm_m_s": {"a": {"300 K": [0.054, 0.54, 5.2, 37], "600 K": [0.053, 0.53, 5.1, 35], "900 K": [0.05, 0.5, 4.8, 32]}, "b": {"300 K": [0.052, 0.52, 5.0, 33], "600 K": [0.051, 0.5, 4.9, 31], "900 K": [0.047, 0.47, 4.5, 29]}, "c": {"300 K": [0.054, 0.54, 5.2, 22], "600 K": [0.052, 0.52, 5.0, 21], "900 K": [0.048, 0.48, 4.5, 19]}}, "fermi_level_above_the_conduction_band_bottom_eV": {"300 K": [-0.06, 0.01, 0.14, 0.49], "600 K": [-0.17, -0.04, 0.13, 0.46], "900 K": [-0.31, -0.12, 0.09, 0.42]}, "conductivity_mass_in_electron_masses": {"300 K": [0.53, 0.53, 0.55, 0.91], "600 K": [0.54, 0.54, 0.56, 0.97], "900 K": [0.58, 0.58, 0.61, 1.1]}, "seebeck_mass_in_electron_masses": {"300 K": [0.52, 0.52, 0.53, 1.1], "600 K": [0.52, 0.52, 0.53, 1.0], "900 K": [0.55, 0.55, 0.58, 1.0]}, "highest_power_factor_over_relaxation_time_1e10_W_per_m_K2_s": {"300 K": 3.4, "600 K": 11, "900 K": 21}, "doping_at_that_power_factor_per_cm3": {"300 K": 1e+21, "600 K": 1e+21, "900 K": 1e+21}, "seebeck_coefficient_at_that_power_factor_microvolt_per_K": {"300 K": -33, "600 K": -60, "900 K": -88}, "with_a_coefficient_of_at_least_100_microvolt_per_K": {"highest_power_factor_over_relaxation_time_1e10_W_per_m_K2_s": {"300 K": 3.0, "600 K": 8.3, "900 K": 18}, "doping_at_that_power_factor_per_cm3": {"300 K": 3e+19, "600 K": 1e+20, "900 K": 5e+20}, "seebeck_coefficient_at_that_power_factor_microvolt_per_K": {"300 K": -131, "600 K": -131, "900 K": -100}}, "gap_of_these_bands_eV": 7.36}, "structure": {"cell": {"a": 4.285, "b": 6.078, "c": 12.823}, "sites": [["Ba", "4i", 0, 0, 0.3352], ["Sr", "2a", 0, 0, 0], ["F", "4h", 0, 0.2662, 0.5], ["F", "8l", 0, 0.2416, 0.1601]], "relaxed_in": "r²SCAN", "starting_structure": "a calculated one from the Alexandria database"}, "ground_state": {"method": "r²SCAN", "program": "dft", "energy_above_hull_meV_per_atom": 12, "magnetic_order": "none"}, "notes_on_the_results": {"notes": ["The bands have a gap of 7.36 eV, against a gap of 7.37 eV without spin–orbit coupling.", "Within 0.3 eV of their bottom, the conduction bands have minima at Γ (one valley).", "The highest power factor is sought among the dopings of 10¹⁷ to 10²¹ per cm³ that give the coefficient the carriers' own sign, and leave the Fermi level within 0.5 eV of the gap. At 300, 600 and 900 K it is still rising at one of those limits. At 300, 600 and 900 K its coefficient is under 100 μV/K in size, so the carriers' own conduction of heat would leave a poor thermoelectric."]}, "run_times": {"this_property": ["r²SCAN+SOC single point with band energies, 3 runs (9 atoms, 72 k-points): from 8 s (bands at 25 k-points) to 13 s (bands at 69 k-points) on 16 vCPUs (AMD EPYC), summing to 32 s.", "BoltzTraP2, band interpolation and Boltzmann transport (9 atoms, 19 bands, 102 irreducible k-points): 8 s on 4 vCPUs (Intel Xeon).", "BoltzTraP2, band interpolation and search for valleys (9 atoms, 19 bands, 102 irreducible k-points): 3 s on 4 vCPUs (Intel Xeon).", "Together these used 9.3 vCPU-minutes."]}}